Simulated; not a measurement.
{"series": "Binding of C₃H₄N₂, to give Bi(III) with n × pyrazole, at a net charge of +3", "what_changes": "the number of ligands, n", "about": "These values are gathered from the members' own records, and the series may have further members that aren't given here. A pair of members is compared in the methods that have both. The methods disagree on it if two put it in opposite orders, each by more than any stated margin, and it's otherwise too close to tell if one is within that margin. Signs are counted likewise. A percentage is null where the mean size is within the margin. Agreement between methods doesn't show that they're right.", "quantities": [{"quantity": "log₁₀ K of binding, with 12 outer waters", "methods_and_checks": ["Single points in def2-TZVPD and SMD water, with any CCSD(T) in a local approximation (DLPNO) and near its basis limit, on B3LYP-D4's structures and vibrations of the lowest forms that a learned potential proposed, at 25 °C. Any CCSD(T) has ωB97M-V's outer waters. All methods share their arrangements, which scatter by about 6 kJ/mol a solute, so small differences between members may be chance. Against 553 binding constants that were measured, or follow from measured constants, ωB97M-V's values with 12 outer waters were 2.5 powers of ten off on average (50% of their mean size), with a mean error of +1.8. The other methods' average misses were: PBE0-D3(BJ) 3.3, r²SCAN-D4 2.9, CCSD(T) 2.5 (on 131). Between like-charged cases that differ only in the ion or the ligand, the 2741 changes were off by 67% of their measured mean size, and 92% of the 1754 of a power of ten or more had the right sign. Within one oxidation state, the 2708 changes were off by 67% of their measured mean size, and 92% of the 1736 of a power of ten or more had the right sign. The check of ωB97M-V, whose marks were 2 powers of ten, 50% and 85%, was missed."], "members": [{"member": "n = 1", "note": "[Bi(H₂O)₈]³⁺ + C₃H₄N₂ ⇌ [Bi(C₃H₄N₂)(H₂O)₇]³⁺ + H₂O.", "ωB97M-V": 3.4, "PBE0-D3(BJ)": 2.6, "r²SCAN-D4": 2.0}, {"member": "n = 2", "note": "[Bi(C₃H₄N₂)(H₂O)₇]³⁺ + C₃H₄N₂ ⇌ [Bi(C₃H₄N₂)₂(H₂O)₆]³⁺ + H₂O.", "ωB97M-V": 1.5, "PBE0-D3(BJ)": 1.5, "r²SCAN-D4": 1.1}], "agreement": {"margin": 0.5, "all methods": {"on_each_member's_sign": {"agree": 2, "disagree": 0}, "on_each_pair's_order": {"agree": 1, "disagree": 0}}, "PBE0-D3(BJ) against ωB97M-V": {"on_each_member's_sign": {"agree": 2, "disagree": 0}, "on_each_pair's_order": {"agree": 1, "disagree": 0}, "mean_difference": -0.4, "mean_absolute_difference_as_percent_of_the_mean_size": 16.3, "mean_absolute_difference_in_changes_between_members_as_percent_of_their_mean_size": 42.1}, "r²SCAN-D4 against ωB97M-V": {"on_each_member's_sign": {"agree": 2, "disagree": 0}, "on_each_pair's_order": {"agree": 1, "disagree": 0}, "mean_difference": -0.9, "mean_absolute_difference_as_percent_of_the_mean_size": 36.7, "mean_absolute_difference_in_changes_between_members_as_percent_of_their_mean_size": 52.6}}}, {"quantity": "log₁₀ K of binding, with no outer waters", "methods_and_checks": ["Single points in def2-TZVPD and SMD water, with any CCSD(T) in a local approximation (DLPNO) and near its basis limit, on B3LYP-D4's structures and vibrations of the lowest forms that a learned potential proposed, at 25 °C. Each species' form was chosen by ωB97M-V, allowing for outer waters, and so needn't be its lowest without them, or in another method. Against 553 binding constants that were measured, or follow from measured constants, ωB97M-V's values with no outer waters were 9.3 powers of ten off on average (185% of their mean size), with a mean error of +9.3. The other methods' average misses were: PBE0-D3(BJ) 10.0, r²SCAN-D4 10.1, LC-ωPBE-D3(BJ) 10.4, CCSD(T) 9.1 (on 188). Between like-charged cases that differ only in the ion or the ligand, the 2741 changes were off by 121% of their measured mean size, and 93% of the 1754 of a power of ten or more had the right sign. Within one oxidation state, the 2708 changes were off by 120% of their measured mean size, and 93% of the 1736 of a power of ten or more had the right sign. The check of ωB97M-V, whose marks were 2 powers of ten, 50% and 85%, was missed."], "members": [{"member": "n = 1", "note": "[Bi(H₂O)₈]³⁺ + C₃H₄N₂ ⇌ [Bi(C₃H₄N₂)(H₂O)₇]³⁺ + H₂O.", "ωB97M-V": 0.8, "PBE0-D3(BJ)": 1.6, "r²SCAN-D4": 0.7, "LC-ωPBE-D3(BJ)": 1.8}, {"member": "n = 2", "note": "[Bi(C₃H₄N₂)(H₂O)₇]³⁺ + C₃H₄N₂ ⇌ [Bi(C₃H₄N₂)₂(H₂O)₆]³⁺ + H₂O.", "ωB97M-V": -1.1, "PBE0-D3(BJ)": -0.8, "r²SCAN-D4": -1.6, "LC-ωPBE-D3(BJ)": -0.3}], "agreement": {"margin": 0.5, "all methods": {"on_each_member's_sign": {"agree": 1, "disagree": 0, "too_close_to_tell": 1}, "on_each_pair's_order": {"agree": 1, "disagree": 0}}, "PBE0-D3(BJ) against ωB97M-V": {"on_each_member's_sign": {"agree": 2, "disagree": 0}, "on_each_pair's_order": {"agree": 1, "disagree": 0}, "mean_difference": 0.55, "mean_absolute_difference_as_percent_of_the_mean_size": 57.9, "mean_absolute_difference_in_changes_between_members_as_percent_of_their_mean_size": 26.3}, "r²SCAN-D4 against ωB97M-V": {"on_each_member's_sign": {"agree": 2, "disagree": 0}, "on_each_pair's_order": {"agree": 1, "disagree": 0}, "mean_difference": -0.3, "mean_absolute_difference_as_percent_of_the_mean_size": 31.6, "mean_absolute_difference_in_changes_between_members_as_percent_of_their_mean_size": 21.1}, "LC-ωPBE-D3(BJ) against ωB97M-V": {"on_each_member's_sign": {"agree": 1, "disagree": 0, "too_close_to_tell": 1}, "on_each_pair's_order": {"agree": 1, "disagree": 0}, "mean_difference": 0.9, "mean_absolute_difference_as_percent_of_the_mean_size": 94.7, "mean_absolute_difference_in_changes_between_members_as_percent_of_their_mean_size": 10.5}}}, {"quantity": "the product's shortest bond from the centre to that ligand, in Å", "methods_and_checks": ["B3LYP-D4 in C-PCM water, with no outer waters. Each species' form was chosen by ωB97M-V, allowing for outer waters, and so needn't be its lowest without them, or in another method."], "members": [{"member": "n = 1", "note": "In [Bi(C₃H₄N₂)(H₂O)₇]³⁺.", "B3LYP-D4": 2.428}, {"member": "n = 2", "note": "In [Bi(C₃H₄N₂)₂(H₂O)₆]³⁺.", "B3LYP-D4": 2.394}]}]}